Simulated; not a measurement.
{"formula": "UOs2Si2", "space_group": "I4/mmm", "property": "Bader charges", "method": {"name": "r²SCAN, with Bader's analysis of the density", "program": "our DFT code", "known_error": "In our tests on over 100 crystals, our DFT code's and VASP's mean charges of an element differed by 0.01 e in the median, and by about 0.3 e at most, in perchlorates, where our DFT code's match a calculation with all the electrons."}, "notes": ["A Bader charge is not an oxidation state: in a salt it's usually smaller, and in an alloy it also counts how the atoms share the space.", "Our own script averages the atoms' charges, and gives any maximum of the density on a bond between two like atoms of a non-metal or metalloid to those atoms.", "Electrons between the atoms, as in an electride, count as an atom's unless the density has a maximum there.", "The values leave out spin–orbit coupling.", "The remaining notes are on the crystal's structure and ground state.", "A partly filled 5f shell has several states in r²SCAN, and a calculation can end in one that is up to 0.1 eV per atom above the lowest, with another gap and another ranking of the magnetic orders. In our tests, r²SCAN's volumes for metals with moments on uranium ran from 4% too small to 7% too large.", "DFT can miss strong correlation in the 5f bands of uranium, so the real states at the Fermi level may be quite different.", "r²SCAN can give a metal moments that are too large, or that the real one lacks, and can choose the wrong order."], "caution": "The crystal's structure or ground state is in some doubt; see the notes after the results.", "values": {"mean_charges_e": {"U": 1.69, "Os": -1.47, "Si": 0.63}, "mean_basin_volumes_Å3": {"U": 19.4, "Os": 20.4, "Si": 11.6}}, "structure": {"cell": {"a": 4.176, "c": 9.56}, "sites": [["U", "2a", 0, 0, 0], ["Os", "4d", 0, 0.5, 0.25], ["Si", "4e", 0, 0, 0.3721]], "relaxed_in": "r²SCAN", "starting_structure": "a calculated one from the Materials Project"}, "ground_state": {"method": "r²SCAN", "program": "our DFT code", "energy_above_hull_meV_per_atom": 0, "magnetic_order": "antiferromagnetic"}, "notes_on_the_results": {"notes": ["The remaining notes are on the crystal's structure and ground state.", "The ground state's moments on uranium are the spins alone, without the orbital moments that spin–orbit coupling brings. The real moments on uranium, and their order, may be quite different, and in many such metals they vanish.", "In its magnetic order, a distortion strains the crystal by up to 0.2%, which is averaged out in the structure that is given."]}, "run_times": {"this_property": ["Our DFT code, r²SCAN single point with Bader charges (10 atoms, 576 k-points, spin-polarised): 56 s on 16 vCPUs (AMD EPYC)."]}}